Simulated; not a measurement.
{"formula": "Sc3Co2Si3", "space_group": "Cmcm", "property": "altermagnetism and spin splitting", "method": {"name": "r²SCAN", "program": "dft", "known_error": "Its classing of a given order agreed with a second analysis for all 137 antiferromagnets in our tests, so it is as sure as the calculated order and structure."}, "notes": ["The remaining notes are on the crystal's structure and ground state.", "r²SCAN puts the magnetic metals Cr, Fe and Co too low in energy beside many of their compounds, so one that has been made can seem unstable, most of all where that element is among its competing phases.", "r²SCAN can give a metal moments that are too large, or that the real one lacks, and can choose the wrong order."], "caution": "The crystal's structure or ground state is in some doubt; see the notes after the results.", "values": {"is_altermagnet": false, "largest_spin_moment_within_a_sphere_μB": 0.85, "best_other_order_less_best_altermagnet_meV_per_magnetic_atom": -9.8}, "structure": {"cell": {"a": 3.945, "b": 9.818, "c": 12.857}, "sites": [["Sc", "4c", 0, 0.1399, 0.25], ["Sc", "8f", 0, 0.419, 0.1121], ["Co", "8f", 0, 0.2874, 0.5843], ["Si", "4c", 0, 0.8346, 0.25], ["Si", "8f", 0, 0.1154, 0.0403]], "relaxed_in": "r²SCAN", "starting_structure": "a calculated one from the Materials Project"}, "ground_state": {"method": "r²SCAN", "program": "dft", "energy_above_hull_meV_per_atom": 5, "magnetic_order": "antiferromagnetic", "kind_of_order_is_decided_in_this_method": false}, "notes_on_the_results": {"notes": ["In the calculated order, spins are parallel out to 4.26 Å, and opposed in all of the Co–Co pairs at 4.70 Å and in all at 5.29 Å. The real crystal's pattern can be another.", "It isn't an altermagnet, since a translation takes one spin's atoms to the other's, which makes the two spins' bands the same at every k-point. Of the orders that were searched, the best altermagnet lies 9.8 meV per Co higher. That compares the best order of each sort on the structure and k-points of the search's rougher runs, and so leaves out what each gains by relaxing.", "The remaining notes are on the crystal's structure and ground state.", "The magnetic order is undecided, since the lowest states are too close to rank with confidence."]}}